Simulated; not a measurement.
{"formula": "C13H19NO3", "space_group": "P-1", "property": "spin–orbit splittings at the band edges", "method": {"name": "r²SCAN with spin–orbit coupling", "program": "dft", "known_error": "In our tests on 11 semiconductors with no atom heavier than tellurium, r²SCAN's split-off energies were typically 5% under the measured ones (in Carrier and Wei, arXiv:cond-mat/0403409), while its gaps are usually too narrow, and its spin splittings have had only one test against measurement (Sakano et al., arXiv:1205.3005)."}, "notes": ["The bands, and so the gap, were made self-consistent with spin–orbit coupling, with no atom moved.", "The crystal has an inversion, which with time reversal keeps every level twofold, so no band's spins are split.", "Coordinates of k are in the reciprocal axes of the conventional cell.", "The remaining notes are on the crystal's structure and ground state.", "In a crystal of molecules, the gap in r²SCAN+rVV10 was typically 35 to 45% narrower than by G₀W₀ in our tests."], "values": {"r²SCAN_gap_without_the_coupling_eV": 3.35, "r²SCAN_gap_with_the_coupling_eV": 3.35, "valence_top_at": "zone-boundary point k = (0.5, 0, 0)", "conduction_bottom_at": "zone-boundary point k = (0.5, −0.5, 0)", "valence_spin_splitting_meV": 0, "valence_spin_splitting_coefficient_α_eV_Å": 0, "conduction_spin_splitting_meV": 0, "conduction_spin_splitting_coefficient_α_eV_Å": 0}, "structure": {"cell": {"a": 5.22, "b": 10.34, "c": 10.993, "alpha": 94.3, "beta": 102.14, "gamma": 102.64}, "sites": [["C", "2i", 0.0201, 0.4178, 0.3152], ["C", "2i", 0.0651, 0.5683, 0.3418], ["C", "2i", 0.1964, 0.7574, 0.0688], ["C", "2i", 0.216, 0.8934, 0.0888], ["C", "2i", 0.2572, 0.6463, 0.7676], ["C", "2i", 0.3278, 0.0701, 0.7897], ["C", "2i", 0.3322, 0.1456, 0.4715], ["C", "2i", 0.3421, 0.6361, 0.4241], ["C", "2i", 0.3489, 0.2063, 0.8068], ["C", "2i", 0.3811, 0.7859, 0.457], ["C", "2i", 0.4159, 0.7061, 0.1226], ["C", "2i", 0.4539, 0.9814, 0.1577], ["C", "2i", 0.4638, 0.126, 0.1705], ["H", "2i", 0.0435, 0.3739, 0.4033], ["H", "2i", 0.0397, 0.6099, 0.2525], ["H", "2i", 0.0919, 0.4084, 0.6139], ["H", "2i", 0.0441, 0.9312, 0.0488], ["H", "2i", 0.1448, 0.2806, 0.052], ["H", "2i", 0.1745, 0.3946, 0.2692], ["H", "2i", 0.1255, 0.8242, 0.7934], ["H", "2i", 0.1413, 0.0058, 0.7332], ["H", "2i", 0.1878, 0.1572, 0.5282], ["H", "2i", 0.182, 0.2474, 0.7656], ["H", "2i", 0.2386, 0.8035, 0.5131], ["H", "2i", 0.2381, 0.5224, 0.0552], ["H", "2i", 0.2863, 0.6025, 0.8557], ["H", "2i", 0.2776, 0.189, 0.385], ["H", "2i", 0.3083, 0.0388, 0.4463], ["H", "2i", 0.3302, 0.8303, 0.3703], ["H", "2i", 0.3757, 0.5893, 0.5106], ["H", "2i", 0.4155, 0.6279, 0.7223], ["H", "2i", 0.4964, 0.6181, 0.3753], ["O", "2i", 0.0294, 0.3309, 0.0014], ["O", "2i", 0.2532, 0.1683, 0.1485], ["O", "2i", 0.4068, 0.5742, 0.1096], ["N", "2i", 0.2923, 0.7897, 0.7915]], "relaxed_in": "r²SCAN+rVV10", "starting_structure": "a measured one from the Crystallography Open Database"}, "ground_state": {"method": "r²SCAN+rVV10", "program": "dft", "energy_above_hull_meV_per_atom": 111, "magnetic_order": "none"}, "notes_on_the_results": {"notes": ["Without the coupling, neither edge is a threefold level that lies clear of the other bands, so no split-off energy is given."]}, "run_times": {"this_property": ["r²SCAN single point, 2 runs (72 atoms): 10 s (20 k-points) and 25 s (84 k-points) on 16 vCPUs (Intel Xeon).", "r²SCAN single point with band energies, 2 runs (72 atoms, 20 k-points): 17 s (bands at 29 k-points) and 34 s (bands at 80 k-points) on 16 vCPUs (Intel Xeon).", "r²SCAN+SOC single point with band energies (72 atoms, 20 k-points, with a search for the band edges over many further k-points): 37 s on 16 vCPUs (Intel Xeon).", "Together these used 33 vCPU-minutes."]}}